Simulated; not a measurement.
{"formula": "Ge3F8", "space_group": "P2_1/c", "property": "Seebeck coefficient against doping and temperature", "of": {"carriers": "electrons"}, "method": {"name": "Boltzmann equation at a constant relaxation time, on r²SCAN's bands with spin–orbit coupling and without rVV10", "program": "The DFT code and BoltzTraP2 26.3.1", "known_error": "In our only tests with gaps over 1 eV in r²SCAN, on three oxides and TiCoSb, whose gaps reach 2.2 eV, it fell short of all 14 measured coefficients, typically by a third. Our checks add no k-points between the lines that a note describes, so a value can occasionally be off by several times what they show, above all where many bands cross near an edge, as in a supercell."}, "notes": ["Each mass is that of one parabolic band with as many electrons and the same conductivity or Seebeck coefficient.", "The values without an axis are for grains of all orientations side by side. In so low a symmetry the axes are the conductivity's principal ones, which are found anew at each doping and temperature.", "While one sign of carrier conducts, the coefficient depends on how the relaxation time changes with energy, and not on its length. The second set of values has scattering in proportion to the density of states, which in doped crystals missed measurements by more, nearly always falling short, and sometimes had the wrong sign.", "The highest power factor is sought among the dopings of 10¹⁷ to 10²¹ per cm³ that give the coefficient the carriers' own sign, and leave the Fermi level within 0.5 eV of the gap.", "Doping only moves the Fermi level in the static crystal's bands, which is crude at 10²¹ per cm³. Phonon drag and polarons are left out, and whether the crystal can be so doped or so heated isn't calculated.", "The remaining notes are on the crystal's structure and ground state.", "The gap of a halide in r²SCAN+rVV10 is typically 25 to 35% too narrow, by our tests."], "values": {"net_doping_per_cm3": [1e+18, 1e+19, 1e+20, 1e+21], "seebeck_coefficient_microvolt_per_K": {"300 K": [-613, -416, -226, -72], "600 K": [-697, -499, -303, -117], "900 K": [-735, -536, -338, -143]}, "seebeck_coefficient_with_scattering_by_density_of_states_microvolt_per_K": {"300 K": [-547, -351, -171, -53], "600 K": [-651, -453, -260, -95], "900 K": [-701, -503, -306, -122]}, "seebeck_coefficient_by_axis_microvolt_per_K": {"best conducting": {"300 K": [-616, -419, -229, -77], "600 K": [-702, -504, -308, -120], "900 K": [-737, -539, -341, -143]}, "second": {"300 K": [-605, -408, -218, -64], "600 K": [-688, -490, -293, -111], "900 K": [-729, -531, -333, -142]}, "third": {"300 K": [-619, -422, -230, -66], "600 K": [-696, -498, -300, -113], "900 K": [-734, -535, -337, -144]}}, "conductivity_over_relaxation_time_1e18_per_ohm_m_s": {"300 K": [0.028, 0.28, 2.7, 24], "600 K": [0.025, 0.25, 2.5, 22], "900 K": [0.022, 0.22, 2.2, 20]}, "conductivity_over_relaxation_time_by_axis_1e18_per_ohm_m_s": {"best conducting": {"300 K": [0.047, 0.47, 4.7, 43], "600 K": [0.044, 0.44, 4.4, 41], "900 K": [0.04, 0.4, 4.0, 36]}, "second": {"300 K": [0.025, 0.25, 2.4, 19], "600 K": [0.021, 0.21, 2.1, 17], "900 K": [0.018, 0.18, 1.8, 16]}, "third": {"300 K": [0.011, 0.11, 1.1, 9.8], "600 K": [0.01, 0.1, 1.0, 8.8], "900 K": [0.009, 0.09, 0.89, 7.9]}}, "fermi_level_above_the_conduction_band_bottom_eV": {"300 K": [-0.11, -0.05, 0.01, 0.13], "600 K": [-0.29, -0.17, -0.05, 0.12], "900 K": [-0.49, -0.31, -0.13, 0.09]}, "conductivity_mass_in_electron_masses": {"300 K": [1.0, 1.0, 1.0, 1.2], "600 K": [1.1, 1.1, 1.1, 1.3], "900 K": [1.3, 1.3, 1.3, 1.4]}, "seebeck_mass_in_electron_masses": {"300 K": [2.5, 2.5, 2.6, 2.5], "600 K": [2.4, 2.4, 2.4, 2.2], "900 K": [2.2, 2.2, 2.1, 1.9]}, "highest_power_factor_over_relaxation_time_1e10_W_per_m_K2_s": {"300 K": 17, "600 K": 34, "900 K": 43}, "doping_at_that_power_factor_per_cm3": {"300 K": 3e+20, "600 K": 5e+20, "900 K": 6e+20}, "seebeck_coefficient_at_that_power_factor_microvolt_per_K": {"300 K": -144, "600 K": -167, "900 K": -182}, "gap_of_these_bands_eV": 5.04}, "structure": {"cell": {"a": 4.86, "b": 5.038, "c": 12.606, "beta": 111.89}, "sites": [["Ge", "2a", 0, 0, 0], ["Ge", "4e", 0.3748, 0.0926, 0.3317], ["F", "4e", 0.0159, 0.5602, 0.3623], ["F", "4e", 0.219, 0.6952, 0.0584], ["F", "4e", 0.3317, 0.1867, 0.0375], ["F", "4e", 0.4127, 0.0799, 0.752]], "relaxed_in": "r²SCAN+rVV10", "starting_structure": "a calculated one from the Materials Project"}, "ground_state": {"method": "r²SCAN+rVV10", "program": "dft", "energy_above_hull_meV_per_atom": 0, "magnetic_order": "none"}, "notes_on_the_results": {"notes": ["The bands have a gap of 5.04 eV, against a gap of 5.05 eV without spin–orbit coupling.", "Within 0.3 eV of their bottom, the conduction bands have minima at a point near k = (0.35, 0, −0.6) (2 valleys) and at a point near k = (0, 0.28, 0) (2 valleys, 0.02 eV higher). Here k is in the reciprocal axes of the conventional cell. Valleys with a barrier of under 15 meV between them count as one. Where two bands cross, the interpolation can make the crossing look like a valley.", "The sums count the calculated bands' states within 1.2 eV of the band edges, with BoltzTraP2's limit on the Fermi function's argument (fd._FD_XMAX) set to 60. For the second set, our script finds the mean squared velocity at each energy in bins of 0.005 meV, on up to eight randomly shifted k-meshes.", "BoltzTraP2 interpolated the bands from 1,590 k-points that symmetry leaves distinct, and misses further points near the edges by about 1 meV. The crystal's lattice planes lie up to 11.7 Å apart, so each k-point near a band edge was put on a line of 16 across the zone, at right angles to those planes. As a check, the sums were repeated with lines of half as many, and with a Fourier series that is smoother from one line to the next, each time with other random shifts. That changes the given tables of Seebeck coefficients and conductivities by 1% or less, with a coefficient's size taken as at least 86 μV/K and at most 500."]}, "run_times": {"this_property": ["r²SCAN single point (22 atoms, 32 k-points): 11 s on 4 vCPUs (AMD EPYC).", "r²SCAN single point (22 atoms, 128 k-points): 10 s on 16 vCPUs (AMD EPYC).", "r²SCAN single point with band energies, 3 runs (22 atoms, 32 k-points): from 8 s (bands at 27 k-points) to 13 s (bands at 91 k-points) on 16 vCPUs (AMD EPYC), summing to 31 s.", "r²SCAN+SOC single point with band energies, 10 runs (22 atoms, 32 k-points): from 33 s (bands at 46 k-points) to 5.4 min (bands at 179 k-points) on 16 vCPUs, summing to 27 min.", "BoltzTraP2, band interpolation and Boltzmann transport, 3 runs (22 atoms, 9 bands): from 28 s (800 irreducible k-points) to 60 s (1,590 irreducible k-points) on 4 vCPUs (AMD EPYC), summing to 2.3 min.", "BoltzTraP2, band interpolation and search for valleys (22 atoms, 9 bands, 343 irreducible k-points): 3 s on 4 vCPUs (AMD EPYC).", "Together these used 7.6 vCPU-hours."]}}